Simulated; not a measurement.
{"formula": "Rb2NbCl6", "space_group": "I4/mmm", "property": "electronic permittivity and Born charges", "method": {"name": "HSE06 perturbation theory, with the ions held, on the structure from r²SCAN+rVV10, in its magnetic order and averaged over that order's domains", "program": "dft", "known_error": "In our tests of HSE06 on 15 magnetic insulators, beside four in which it gave no value or didn't finish, the electronic permittivity was typically 6% from the measured one, and no crystal's mean error was much over 10%, except in two compounds of Eu, whose values were 20 and 51% too high, but no tested crystal had a moment on a 4d or 5d metal."}, "notes": ["The indices and the reflectance, at normal incidence, hold well below the gap and above the vibrations, and the polarisability is by Clausius and Mossotti's relation. A single permittivity is a mean over directions, and the single index and the reflectance follow from the mean electronic permittivity. The principal indices are listed lowest first, and the birefringence is their spread.", "Tensors have x along a and y in the plane of a and b, and a Born tensor is that of the atom at its site's listed position, with a row for each direction of the field. An element's sites are numbered in the structure's order.", "The remaining notes are on the crystal's structure and ground state.", "Without a U, the gap in r²SCAN+rVV10 of a compound with moments on an open d shell can be several times too narrow.", "r²SCAN+rVV10 can choose the wrong magnetic order, or give one to a crystal that really has none."], "caution": "Some of these results are doubtful; see the notes after them.", "values": {"electronic_permittivity": 3.03, "refractive_index": 1.74, "principal_refractive_indices": [1.734, 1.734, 1.756], "birefringence": 0.022, "reflectance_below_the_gap": 0.073, "electronic_polarisability_Å3_per_formula_unit": 23.8, "electronic_permittivity_tensor": [[3.01, 0, 0], [0, 3.01, 0], [0, 0, 3.08]], "born_charges_e": [{"site": "Rb", "mean": 1.27, "tensor": [[1.27, 0, 0], [0, 1.27, 0], [0, 0, 1.26]]}, {"site": "Nb", "mean": 4.15, "tensor": [[3.81, 0, 0], [0, 3.81, 0], [0, 0, 4.83]]}, {"site": "Cl1", "mean": -1.14, "tensor": [[-0.68, 0, 0], [0, -0.68, 0], [0, 0, -2.07]]}, {"site": "Cl2", "mean": -1.1, "tensor": [[-1.25, -0.6, 0], [-0.6, -1.25, 0], [0, 0, -0.8]]}]}, "structure": {"cell": {"a": 7.217, "c": 9.487}, "sites": [["Rb", "4d", 0, 0.5, 0.25], ["Nb", "2a", 0, 0, 0], ["Cl", "4e", 0, 0, 0.2507], ["Cl", "8h", 0.2393, 0.2393, 0]], "relaxed_in": "r²SCAN+rVV10", "starting_structure": "a calculated one from the Materials Project"}, "ground_state": {"method": "r²SCAN+rVV10", "program": "dft", "energy_above_hull_meV_per_atom": 0, "magnetic_order": "antiferromagnetic"}, "notes_on_the_results": {"notes": ["Where the gap without exact exchange is narrow or closed, as it is here, HSE06's electronic permittivity can be far off.", "The structure's stability wasn't tested in HSE06. In r²SCAN+rVV10 a vibration at Γ is imaginary, at 64i cm⁻¹."]}, "run_times": {"this_property": ["HSE06 single point (18 atoms, 32 k-points, spin-polarised): 47 s on 16 vCPUs (AMD EPYC).", "HSE06 DFPT permittivity and Born charges with their ground state (18 atoms, 32 k-points, further k-points of its own for the field's response, spin-polarised): 5.9 min on 32 vCPUs (AMD EPYC).", "Together these used 3.4 vCPU-hours."]}}